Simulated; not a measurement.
{"formula": "La2IrPt4Ga3", "space_group": "P-4m2", "property": "optical response and colour of a metal", "method": {"name": "r²SCAN", "program": "dft", "known_error": "In our tests on 21 metals, its reflectance near 633 nm missed the measured one by 4 percentage points in the median, but by 19 to 28 in copper, TiN and AuAl₂, and in an earlier test by 38 in VN."}, "notes": ["The spectrum is that of independent particles, without local fields or spin–orbit coupling. The free electrons' damping isn't calculated, but taken as 0.1 eV. The transitions between bands are smeared by 0.1 eV, and their lifetimes, which would smooth peaks and dips, are left out.", "A reflectance is a flat surface's at normal incidence, and the colour is that of its mirror reflection in daylight. They and ε are means over polarisations. The film is free-standing and has that mean ε, and the sunlight is AM1.5G. The sphere is far smaller than the wavelength, and a value for a range is a mean over photon energy.", "r²SCAN misplaces the f levels of La, so the transitions from or to them are unreliable.", "The lowest plasmon is taken as the first energy at which ε₁ rises through zero with an ε₂ under 2, or under 5 if that zero is sharp. The strongest peak of energy loss can lie far higher. Over 8 eV ε₁ often grazes zero, so the plasmon can be many eV wide, and another zero could have counted. Its energy hasn't been tested against measurement."], "values": {"unscreened_plasma_energy_of_free_electrons_eV": 3.36, "least_unscreened_plasma_energy_over_polarisations_eV": 2.52, "polarisation_of_plasmon_and_onset": "across c", "lowest_plasmon_eV": 13.51, "interband_onset_eV": null, "reflectance_percent": {"450 nm": 46, "550 nm": 54, "633 nm": 60, "650 nm": 61}, "permittivity_at_633_nm": {"ε1": -6.2, "ε2": 18}, "interband_ε2": {"0.5 eV": 71, "0.75 eV": 45, "1 eV": 38, "1.25 eV": 32, "1.5 eV": 27, "2 eV": 17, "3 eV": 10, "5 eV": 9.3}, "plasmonic_quality_−ε1/ε2_at_633_nm": 0.34, "colour_CIELAB": {"L*": 79, "a*": 2, "b*": 8, "C*": 9}, "sunlight_absorbed_by_an_opaque_piece_percent": 41, "daylight_through_a_10_nm_film_percent": 30, "width_of_hyperbolic_range_eV": 0.0, "absorption_of_a_small_sphere_in_water_um2_per_um3": {"400 to 700 nm": 20, "700 to 1350 nm": 4.8}, "mean_interband_ε2_from_800_to_2500_nm": 39}, "structure": {"cell": {"a": 4.175, "c": 11.069}, "sites": [["La", "2g", 0, 0.5, 0.2425], ["Ir", "1a", 0, 0, 0], ["Pt", "1c", 0.5, 0.5, 0.5], ["Pt", "1d", 0, 0, 0.5], ["Pt", "2g", 0, 0.5, 0.8535], ["Ga", "1b", 0.5, 0.5, 0], ["Ga", "2g", 0, 0.5, 0.6292]], "relaxed_in": "r²SCAN", "starting_structure": "a calculated one from the Alexandria database"}, "ground_state": {"method": "r²SCAN", "program": "dft", "energy_above_hull_meV_per_atom": 113, "magnetic_order": "none"}, "notes_on_the_results": {"notes": ["The free electrons' plasma energy is 3.36 eV (3.7 across c and 2.5 along c). The plasmon is given for light polarised across c, where the crystal conducts best. That polarisation's ε₁ first rises through zero at 3.01 eV, but with an ε₂ of 8.9 that is too damped to count as a plasmon. The lowest zero that is sharp, or has little loss, is the plasmon at 13.51 eV.", "Up to 8 eV, the mean ε₂ of the transitions between bands has a local peak of 10 at 4.3 eV. For light polarised across c, the ε₂ of the transitions between bands is already over 1 at 0.3 eV, the lowest energy that is looked at, so no onset is given. A clear window, in which it stays under 1 just above the plasmon, is looked for only where the plasmon lies under 5 eV.", "At 633 nm, by axis, ε is −10 + 18i across c and 1.5 + 19i along c. Depending on the polarisation, it reflects 65% across c and 51% along c, a contrast of 14 points.", "The absorption of a small sphere of it in water has no strong, clear peak between 0.5 and 5 eV, but rises to 51 μm² per μm³ by 5 eV. The sphere's plasmon needs ε₁ near −3.5 and a small ε₂.", "From 1.77 eV to 2.89 eV, ε₁ is negative for one polarisation and positive for another, and that is the widest of several such stretches. But to count as hyperbolic it has to be larger in size than ε₂ in both, and no such range is 0.05 eV wide. Within that stretch it comes nearest at 2.76 eV, where ε is −1.6 + 10i across c and 2.2 + 15i along c."]}, "run_times": {"this_property": ["r²SCAN single point with independent-particle optics (10 atoms, 324 k-points, 162-point k-mesh for the optics, 184 bands, k·p interpolation between the k-points): 92 s on 4 vCPUs (AMD EPYC)."]}}